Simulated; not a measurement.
{"formula": "Sc2Cr4Ni3C3", "space_group": "C2/c", "property": "relaxed structure and formation energy", "method": {"name": "r²SCAN", "program": "dft", "known_error": "On magnetic metals in our tests, it missed measured formation enthalpies by 0.08 eV per atom and volumes by 2% on average. Its competing phases and elements may have used any of our builds. Put on one zero, their energies agreed within 0.13 meV per atom in nine of ten, but about one magnetic run in fifty ended in another state."}, "notes": ["A learned potential took the relaxation's first steps, and DFT finished it. No distortion of lower symmetry was looked for, except any that an order of spins or orbitals brings, so the crystal may be unstable against one.", "The hull is built from a list of measured and predicted phases of these elements, in the same method. Most of those were relaxed by a learned potential and then loosely by DFT, which in a few left the potential's cell as it was.", "In our tests the cohesive energies of 22 transition metals missed by 0.4 eV per atom on average, and a compound carries its elements' errors in proportion.", "The states at the Fermi level are averaged over about 0.1 eV.", "A label such as Cr1 counts that element's sites, in the structure's order.", "Our list of phases has no other structure of this formula, so none was compared.", "r²SCAN puts the magnetic metals Cr, Fe and Co too low in energy beside many of their compounds, so one that has been made can seem unstable, most of all where that element is among its competing phases. In our tests, the formation energies of CoSb, Co₂P, Zr₂Co, HfCo₂, FeGe, FeSi and Cr₃Si lay about 0.1 to 0.2 eV per atom above measured ones, but those of Pt's alloys with Cr or Fe (CrPt₃, FePt, FePt₃ and Fe₃Pt) lay about as far below.", "r²SCAN can give a metal moments that are too large, or that the real one lacks, and can choose the wrong order."], "values": {"formation_energy_eV_per_atom": -0.25, "energy_above_hull_meV_per_atom": 16, "cohesive_energy_eV_per_atom": 5.15, "band_gap_eV": 0.0, "states_at_fermi_level_per_eV_per_atom": 0.63, "unenhanced_sommerfeld_coefficient_mJ_per_K2_per_mol_of_atoms": 1.48, "density_g_per_cm3": 6.18, "volume_Å3_per_atom": 11.41, "magnetic_order": "ferromagnetic", "kind_of_order_is_decided_in_this_method": true, "net_moment_μB_per_formula_unit": 6.69, "dimensions_of_bonding": 3, "is_polar": false, "nearest_neighbours_Å": {"Cr–C": 1.93, "Sc–C": 2.3, "Cr–Ni": 2.52}, "neighbours": {"Sc": "3 C (1 at 2.30 and 2 at 2.31 Å), 8 Cr at 2.89 to 3.02 Å, 6 Ni at 2.92 to 3.02 Å and 2 Sc at 3.11 and 3.47 Å", "Cr1 and Cr2": "3 C at 1.93 to 1.97 Å, 3 Ni at 2.52 to 2.56 Å, 5 Cr at 2.65 to 2.97 Å and 4 Sc at 2.89 to 3.02 Å", "Ni1 and Ni2": "4 Ni at 2.53 Å, 4 Cr at 2.52 to 2.56 Å and 4 Sc at 2.92 to 3.02 Å", "C1 and C2": "4 Cr at 1.93 to 1.97 Å and 2 Sc at 2.30 to 2.31 Å [CCr₄Sc₂ octahedron, angles 85 to 99°]"}, "lowest_mixture_of_other_formulas": [{"formula": "Sc4Ni13C4", "space_group": "Cmmm", "share_of_atoms": 0.404, "formation_energy_eV_per_atom": -0.314, "structure_is_by_analogy": true}, {"formula": "Sc2Cr2C3", "space_group": "C2/m", "share_of_atoms": 0.314, "formation_energy_eV_per_atom": -0.442, "structure_is_by_analogy": true}, {"formula": "Cr", "share_of_atoms": 0.186}, {"formula": "Cr3C2", "space_group": "Pnma", "share_of_atoms": 0.096, "formation_energy_eV_per_atom": -0.004, "structure_is_from": "the Materials Project"}], "energy_above_that_mixture_meV_per_atom": 16}, "structure": {"cell": {"a": 8.754, "b": 5.068, "c": 12.722, "beta": 103.89}, "sites": [["Sc", "8f", 0.0375, 0.0812, 0.8759], ["Cr", "8f", 0.111, 0.4058, 0.081], ["Cr", "8f", 0.228, 0.4208, 0.419], ["Ni", "4e", 0, 0.4182, 0.25], ["Ni", "8f", 0.2494, 0.1654, 0.2502], ["C", "4c", 0.25, 0.25, 0], ["C", "8f", 0.0869, 0.261, 0.4997]], "relaxed_in": "r²SCAN", "before_relaxation": {"source": "a calculated one from the Open Quantum Materials Database", "space_group": "C2/c", "cell": {"a": 8.735, "b": 5.048, "c": 12.787, "beta": 103.71}, "sites": [["Sc", "8f", 0.0377, 0.081, 0.8761], ["Cr", "8f", 0.11, 0.4028, 0.0787], ["Cr", "8f", 0.2295, 0.4235, 0.4212], ["Ni", "4e", 0, 0.4156, 0.25], ["Ni", "8f", 0.2484, 0.1612, 0.2506], ["C", "4c", 0.25, 0.25, 0], ["C", "8f", 0.0866, 0.2593, 0.5]]}}, "notes_on_the_results": {"notes": ["Through its 3 C, Sc shares edges with 1 Sc and 2 Cr, and corners with 1 Sc (Sc–C–Sc 180°) and 8 Cr. Through its 3 C, each Cr shares edges with 1 Sc and 2 Cr, and corners with 4 Sc and 5 Cr (Cr–C–Cr 94 to 180°). That count leaves out Ni.", "The formation energy is relative to hcp Sc (ferromagnetic in r²SCAN, unlike the real metal; the moments lower that metal by about 40 meV per Sc atom), antiferromagnetic bcc Cr, ferromagnetic fcc Ni and graphite."]}, "run_times": {"relaxation_and_ground_state": ["The learned potential PET-OMat, first guess at the structure, which DFT may not use (24 atoms): 7 s on 4 vCPUs (AMD EPYC).", "r²SCAN single point (24 atoms, 36 k-points, spin-polarised): 72 s on 4 vCPUs (Intel Xeon).", "r²SCAN single point, 48 runs: from 17 s (24 atoms, 120 k-points, light settings) to 3.9 min (24 atoms, 120 k-points, spin-polarised, light settings) on 16 vCPUs (Intel Xeon), summing to 63 min.", "r²SCAN relaxation, 4 runs: from 45 s (24 atoms, 160 k-points, 5 steps) to 3.9 min (48 atoms, 90 k-points, spin-polarised, 5 steps) on 16 vCPUs (Intel Xeon), summing to 8.0 min.", "r²SCAN single point, 2 runs (48 atoms, 60 k-points, spin-polarised, light settings): 3.1 to 3.5 min each on 16 vCPUs (Intel Xeon).", "r²SCAN single point with band energies (24 atoms, 360 k-points, bands at 233 k-points, spin-polarised): 3.5 min on 16 vCPUs (Intel Xeon).", "Together these used 22 vCPU-hours."]}}